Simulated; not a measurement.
{"formula": "Sc2Zr2Rh3", "space_group": "R-3m", "property": "plasma frequency and Fermi velocity", "method": {"name": "r²SCAN", "program": "The DFT code and BoltzTraP2 26.3.1", "known_error": "In our tests on 28 metals, its plasma frequencies missed the measured ones by 13% in the median and were mostly too high, most of all in the magnets Fe and FeSn, at 1.7 and 2.6 times the measured."}, "notes": ["BoltzTraP2 interpolated the bands from 396 irreducible k-points. The sums over the Fermi surface are at 300 K, without spin–orbit coupling. The plasma frequency is Drude's, unscreened. All electrons are taken to have one mean free path λ, which isn't calculated. Correlations that make electrons heavier are left out."], "structure": {"cell": {"a": 4.552, "c": 22.451}, "sites": [["Sc", "6c", 0, 0, 0.1288], ["Zr", "6c", 0, 0, 0.3796], ["Rh", "3a", 0, 0, 0], ["Rh", "6c", 0, 0, 0.2543]], "relaxed_in": "r²SCAN", "starting_structure": "a calculated one from the Alexandria database"}, "values": {"plasma_frequency_eV": 3.97, "rms_fermi_velocity_1e5_m_per_s": 4.85, "resistivity_times_mean_free_path_1e-16_ohm_m2": 16.4, "lowest_plasma_frequency_eV": 3.08, "highest_plasma_frequency_eV": 4.35, "resistivity_times_mean_free_path_along_best_axis_1e-16_ohm_m2": 13.8, "resistivity_times_mean_free_path_along_worst_axis_1e-16_ohm_m2": 26.1}, "ground_state": {"method": "r²SCAN", "program": "dft", "energy_above_hull_meV_per_atom": 58, "magnetic_order": "none"}, "notes_on_the_results": {"notes": ["The plasma frequency is 4.35 eV in the ab plane and 3.08 along c, with a root mean square of 3.97. On their own k-mesh, these sums have 0.49 states per eV and atom at the Fermi level.", "The resistivity times λ is 13.8 × 10⁻¹⁶ Ω m² in the ab plane and 26.1 along c, with a harmonic mean of 16.4."]}, "run_times": {"this_property": ["r²SCAN single point with band energies, 2 runs (7 atoms, 392 k-points): 16 s (bands at 58 k-points) and 24 s (bands at 169 k-points) on 4 vCPUs (AMD EPYC).", "r²SCAN single point with band energies, 3 runs (7 atoms, 392 k-points): from 11 s (bands at 396 k-points) to 16 s (bands at 320 k-points) on 16 vCPUs (AMD EPYC), summing to 42 s.", "BoltzTraP2, band interpolation and Boltzmann transport, 3 runs (7 atoms, 4 bands): from 3 s (58 irreducible k-points) to 5 s (396 irreducible k-points) on 4 vCPUs (AMD EPYC), summing to 13 s.", "Together these used 15 vCPU-minutes."]}}